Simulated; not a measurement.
{"formula": "Ca3Al2Si3O12", "space_group": "Ia-3d", "property": "point defect", "of": {"defect": "O vacancy"}, "method": {"name": "r²SCAN supercell at one k-point, searched from several starting structures in PBEsol, corrected for its size, and set against HSE06's band edges", "program": "VASP 6.6.1, with our DFT code for the band edges and the permittivity, and pydefect 0.10.1 for the correction", "known_error": "Seven anion vacancies' levels were 0.6 eV from measured ones on average; formation energies were 0.5 eV off for Schottky and Frenkel pairs, nearly all in halides, and a like calculation of neutral oxygen vacancies was 0.8 eV off."}, "notes": ["The remaining notes are on the crystal's structure and ground state.", "The gap in r²SCAN is typically 20 to 30% too narrow, by our tests."], "values": {"host_band_gap_eV": 7.07, "stable_charges": [2, 1, 0, -1], "transition_levels": [{"charges": "+2/+1", "above_valence_band_eV": 3.32, "below_conduction_band_eV": 3.74}, {"charges": "+1/0", "above_valence_band_eV": 3.58, "below_conduction_band_eV": 3.49}, {"charges": "0/-1", "above_valence_band_eV": 6.8, "below_conduction_band_eV": 0.26}], "formation_energy_with_fermi_level_at_valence_band_top_eV": {"+2": -5.22, "+1": -1.9, "0": 1.68, "-1": 8.48, "-2": 16.01}, "formation_energy_with_fermi_level_in_mid_gap_eV": 1.64, "growth_for_these_energies": {"favours_the_defect": "most", "chemical_potentials_from_elements_at_0_K_eV": {"O": -4.91}, "in_equilibrium_with": ["elemental Si", "solid Ca₂SiO₄ from the Materials Project", "solid Ca₂Al₂SiO₇ from the Materials Project"]}, "opposite_growth": {"chemical_potentials_from_elements_at_0_K_eV": {"O": -1.1}, "in_equilibrium_with": ["O₂ gas at 1000 K and 1 bar"], "adds_to_formation_energy_eV": 3.81}, "unpaired_electrons": {"+2": 0, "+1": 1, "0": 0, "-1": 1}, "capture_of_a_carrier": {"charge_before": 0, "captures": "hole", "zero_phonon_line_eV": 3.58, "relaxation_energy_eV": 1.4, "mean_phonon_energy_meV": 74, "huang_rhys_factor": 18.9, "classical_barrier_to_nonradiative_capture_eV": 0.84, "emission_peak_if_radiative_eV": 2.17, "emission_width_at_300_K_eV": 0.8}}, "structure": {"cell": {"a": 11.846}, "sites": [["Ca", "24c", 0.125, 0, 0.25], ["Al", "16a", 0, 0, 0], ["Si", "24d", 0.375, 0, 0.25], ["O", "96h", 0.0383, 0.0451, 0.6512]], "relaxed_in": "r²SCAN", "starting_structure": "a measured one from the Crystallography Open Database"}, "ground_state": {"method": "r²SCAN", "program": "our DFT code", "energy_above_hull_meV_per_atom": 0, "magnetic_order": "none"}, "notes_on_the_results": {"notes": ["Charges from +2 to −2 were calculated, in a supercell of 80 atoms whose images lie 10.3 Å apart. There, at one mean-value k-point, away from Γ, VASP relaxed 14 defect structures with PBEsol, and then, with r²SCAN, the best at each charge that the defect held. A relaxation stops, often at its first step in the second functional, once it is predicted to gain under 4 meV more in the first or 8 meV in the second, and that gain is counted. One that runs out of steps may have up to 50 meV left. The size correction (after Kumagai and Oba) uses a static permittivity of 8.6.", "Aligned by the mean electrostatic potential, HSE06's valence-band top lies 0.86 eV below r²SCAN's, and its conduction-band bottom 0.33 eV above r²SCAN's, whose gap is 5.87 eV with the supercell's settings. Unless it is said below, a deep level stays put while those edges move, so its depth changes by that edge's shift.", "At a charge of +2, one Si atom nearby moves 1.0 Å away from the site, and then has 4 O at 1.60 to 1.82 Å. At a charge of +1, with one unpaired electron and 56% of the atoms' spin on one Si and one O, its nearest Si (at first 1.65 Å away) moves about 0.1 Å outwards, and its nearest Al (at first 1.92 Å away) moves about 0.2 Å outwards. At a charge of 0, its nearest Si (at first 1.65 Å away) moves about 0.1 Å inwards, and its nearest Al (at first 1.92 Å away) moves about 0.1 Å outwards. At a charge of −1, with one unpaired electron and 61% of the atoms' spin on two Ca, one Al and one Si, its nearest Si (at first 1.65 Å away) moves about 0.05 Å inwards, and its nearest Al (at first 1.92 Å away) moves about 0.05 Å outwards.", "At a charge of 0 the defect can capture a hole from the valence-band top, which frees 3.58 eV. The atoms then move, by 1.8 amu^½ Å in mass-weighted distance, and give 1.40 eV to phonons, so the emission peaks at 2.17 eV. Of that relaxation, 0.45 eV is the correction for the cell's size, mostly for the ions' polarisation beyond it. The motion and its forces are only those within the cell. By the forces that set off that motion, the phonons' mean energy is 74 meV, and so the Huang–Rhys factor is 19. That makes the band 0.76 eV wide at half its height in the cold, and 0.80 eV at 300 K. The two states' parabolas cross 0.84 eV up, which is the classical barrier to capture without light. Any error in HSE06's gap passes into these energies. Stiff modes rule the phonons' mean energy, so the Huang–Rhys factor is a lower bound. The hole is taken from its band's edge, though by this method it first traps itself in this crystal, by 0.77 eV, which would lower the zero-phonon line by as much. In our tests in GaN, this method's emission peaks were 0.15 to 0.9 eV too low.", "O₂ is taken as no richer than at 1000 K and 1 bar, and all else is at 0 K. With the Fermi level less than 2.61 eV above the valence-band top its energy is below zero, so it would form until it had pushed the Fermi level back.", "At a charge of −2, where it isn't stable, the last carriers may be the band's own, which only so small a cell holds near the defect. The level (0/−1) lies inside r²SCAN's own conduction band, and would leave the gap if it moved with that edge to HSE06's. Only the nearest neighbours are listed, so longer bonds may be left out. HSE06 often makes so wide a gap too narrow, by a few tenths of an eV or, in the widest, by over 2 eV, so levels may lie further from one edge or both than is given, and one just inside the true gap may be missed. The edges' error also passes into the formation energies of charged states, and of those with a shallow or localised carrier."]}, "run_times": {"this_property": ["Our DFT code, r²SCAN single point (80 atoms, 3×3×3 k-mesh): 8 s on 16 vCPUs (AMD EPYC).", "Our DFT code, HSE06 single point (80 atoms, 2×2×2 k-mesh): 2.9 min on 16 vCPUs (AMD EPYC).", "Our DFT code, r²SCAN single point with band energies (80 atoms, 3×3×3 k-mesh, bands at 4 k-points): 12 s on 16 vCPUs (AMD EPYC).", "Our DFT code, r²SCAN DFPT Γ-point phonons, permittivity and Born charges with their ground state (80 atoms, 3×3×3 k-mesh, further k-points of its own for the field's response): 9.0 min on 16 vCPUs (Intel Xeon).", "pydefect, finite-size charge corrections, 16 runs: 2 to 4 s each on 4 vCPUs, summing to 42 s.", "Its runs, timed or not, include those on the perfect crystal, and any on an element, but not those behind its hull of competing phases."]}}